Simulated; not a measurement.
{"formula": "Y3WO7", "space_group": "C222_1", "property": "refractive index and optical absorption", "method": {"name": "r²SCAN+U by independent particles, moved to HSE06's gap, without excitons, local fields, phonons or spin–orbit coupling", "program": "dft", "known_error": "We have no test on magnets, and in our tests on 54 other crystals with direct gaps over 1.2 eV, it missed the refractive index measured below the gap by 3% on average."}, "notes": ["Those differ slightly, which adds to the error of any difference between the runs, and can by itself fail a check.", "In a magnet one shift for all transitions is crude, and those within an ion's own shell, which colour many such crystals, are missing. If p, d or f levels of W form a band edge, spin–orbit coupling mixes them, which can brighten a weak or forbidden transition, though not one that parity forbids.", "Spin–orbit coupling, which is left out, may change the gap and this spectrum.", "The onsets share the error of HSE06's gap. In our one test on a magnet of a 4d or 5d metal HSE06's gap was about 2 eV wider than the measured one, and in 44 magnetic insulators of 3d metals it missed by 0.7 eV on average.", "The remaining notes are on the crystal's structure and ground state.", "The gap in r²SCAN+U may be too narrow, but a U on Mo or W can also open a gap in a crystal that is really a metal.", "The magnetic orders were compared without spin–orbit coupling, which is strong on W, and can change which is lowest.", "r²SCAN+U can choose the wrong magnetic order, or give one to a crystal that really has none.", "A U can give moments to a compound with one d electron that really has none, as it does the metal SrVO₃, and VO₂, whose ions really pair."], "caution": "Some of these results are doubtful; see the notes after them.", "structure": {"cell": {"a": 7.409, "b": 10.46, "c": 7.416}, "sites": [["Y", "4a", 0.0027, 0, 0], ["Y", "8c", 0.2332, 0.2659, 0.7504], ["W", "4a", 0.5001, 0, 0], ["O", "4b", 0, 0.1312, 0.25], ["O", "4b", 0, 0.5736, 0.25], ["O", "4b", 0, 0.864, 0.25], ["O", "8c", 0.1972, 0.3771, 0.029], ["O", "8c", 0.1988, 0.3775, 0.4718]], "relaxed_in": "r²SCAN+U (U = 3 eV on W)", "starting_structure": "a calculated one from the Alexandria database"}, "values": {"refractive_index_at_long_wavelengths": 2.14, "electronic_permittivity": 4.56, "refractive_index_at_589_nm": 2.25, "refractive_index_at_589_nm_by_polarisation": {"along a": 2.21, "along b": 2.28, "along c": 2.25}, "birefringence_at_long_wavelengths": 0.068, "birefringence_at_589_nm": 0.063, "abbe_number": null, "onset_of_direct_absorption_at_1_per_μm_eV": 2.04, "onset_above_band_gap_eV": 0.69, "onset_of_direct_absorption_at_10_per_μm_eV": 4.14, "direct_absorption_at_589_nm_per_μm": 2.7, "efficiency_of_an_ideal_solar_cell_0.5_μm_thick_by_direct_absorption_percent": 7.2}, "ground_state": {"method": "r²SCAN+U", "program": "dft", "energy_above_hull_meV_per_atom": 15, "magnetic_order": "ferromagnetic", "kind_of_order_is_decided_in_this_method": false}, "notes_on_the_results": {"notes": ["Every transition is moved down by 0.12 eV, which makes the least direct gap 1.38 eV, as in HSE06. The band gap in HSE06 is 1.34 eV, and without phonons nothing is absorbed between the two.", "The transition across r²SCAN+U's least direct gap, at Γ, is forbidden or nearly so: its Kane energy 2|p|²/m is under 0.01 eV. The first transition at that point whose mean Kane energy is 1 eV or more lies 2.26 eV higher.", "Direct absorption that is under 1 per μm, but can still matter in a thick piece, begins at the least direct gap of 1.38 eV.", "The polarisations' onsets lie close together: their spread, from where one reaches 1 per μm to where all do, is 0.06 eV.", "Up to 8 eV, the mean ε₂, smoothed, has peaks of 0.28 at 2.1 eV and 3.2 at 4.9 eV.", "Light of 589 nm lies above the direct gap, so the index there is the real part of a complex one, which we haven't tested and which can change fast with the wavelength. The mean index doesn't rise from 656 nm to 486, where it is 2.22 and 2.21, so it has no Abbe number.", "Sunlight (AM1.5G) offers 34.9 mA/cm² above the band gap of 1.34 eV, of which a film 500 nm thick on a mirror, with no reflection at its front, absorbs 7.8. With only the radiative loss of a perfect absorber with that gap, a film's efficiency would be 7.2%.", "HSE06 can hold up moments and open a false gap in a compound of a 4d or 5d metal that is really a metal, as many ruthenates and molybdates are.", "The remaining notes are on the crystal's structure and ground state.", "The crystal's structure is within 0.1 Å of space group Cmcm.", "The lowest calculated mixture of competing phases rests on the fitted energy of W, with which that metal's compounds are usually off by 0.1 eV for each of its atoms, and seldom by over 0.3. Alloys and other metal-rich compounds of W are left out in r²SCAN+U, and one of them might lower the mixture.", "The magnetic order is undecided, since the lowest states are too close to rank with confidence.", "The gap depends on the order: in r²SCAN+U and on the same k-points, another state, with opposed spins and no net moment, has a gap that is 0.16 eV wider."]}, "run_times": {"this_property": ["HSE06 single point with band energies (22 atoms, 36 k-points, bands at 1 k-point, spin-polarised): 85 s on 16 vCPUs (AMD EPYC).", "PBEsol+U single point, 2 runs (22 atoms, 8 k-points, spin-polarised): 13 s each on 4 vCPUs (AMD EPYC).", "PBEsol+U search for the lowest filling of the orbitals (22 atoms, 8 k-points, spin-polarised, light settings): 99 s on 4 vCPUs (AMD EPYC).", "HSE06 single point with band energies (22 atoms, 36 k-points, bands at 1 k-point, spin-polarised): 2.4 min on 16 vCPUs (AMD EPYC).", "r²SCAN+U single point with independent-particle optics, 2 runs (22 atoms, 180 k-points, spin-polarised): 61 s (1 k-point for the optics, 71 empty bands) and 14 min (104 empty bands) on 16 vCPUs (AMD EPYC).", "Together these used 5.2 vCPU-hours."]}}